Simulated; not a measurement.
{"formula": "TiCo6Al5", "space_group": "Cmmm", "property": "relaxed structure and formation energy", "method": {"name": "r²SCAN", "program": "dft", "known_error": "On magnetic metals in our tests, it missed measured formation enthalpies by 0.08 eV per atom and volumes by 2% on average. Its competing phases and elements may have used any of our builds. Put on one zero, their energies agreed within 0.13 meV per atom in nine of ten, but about one magnetic run in fifty ended in another state."}, "notes": ["A learned potential took the relaxation's first steps, and DFT finished it. No distortion of lower symmetry was looked for, except any that an order of spins or orbitals brings, so the crystal may be unstable against one.", "The hull is built from a list of measured and predicted phases of these elements, in the same method. Most of those were relaxed by a learned potential and then loosely by DFT, which in a few left the potential's cell as it was.", "In our tests the cohesive energies of 22 transition metals missed by 0.4 eV per atom on average, and a compound carries its elements' errors in proportion.", "The states at the Fermi level are averaged over about 0.1 eV.", "A label such as Co1 counts that element's sites, in the structure's order.", "The formation energy is relative to ω-Ti (lower in r²SCAN than its usual form), ferromagnetic fcc Co (lower in r²SCAN than its usual form) and fcc Al.", "Our list of phases has no other structure of this formula, so none was compared.", "r²SCAN puts the magnetic metals Cr, Fe and Co too low in energy beside many of their compounds, so one that has been made can seem unstable, most of all where that element is among its competing phases. In our tests, the formation energies of CoSb, Co₂P, Zr₂Co, HfCo₂, FeGe, FeSi and Cr₃Si lay about 0.1 to 0.2 eV per atom above measured ones, but those of Pt's alloys with Cr or Fe (CrPt₃, FePt, FePt₃ and Fe₃Pt) lay about as far below.", "r²SCAN can give a metal moments that are too large, or that the real one lacks, and can choose the wrong order."], "structure": {"cell": {"a": 4.074, "b": 12.224, "c": 5.634}, "sites": [["Ti", "2a", 0, 0, 0], ["Co", "4l", 0, 0.5, 0.2516], ["Co", "8n", 0, 0.1666, 0.2518], ["Al", "2d", 0, 0, 0.5], ["Al", "4i", 0, 0.3321, 0], ["Al", "4j", 0, 0.3338, 0.5]], "relaxed_in": "r²SCAN", "before_relaxation": {"source": "a calculated one from the Alexandria database", "space_group": "Cmmm", "cell": {"a": 4.063, "b": 12.177, "c": 5.754}, "sites": [["Ti", "2a", 0, 0, 0], ["Co", "4l", 0, 0.5, 0.2515], ["Co", "8n", 0, 0.1671, 0.2515], ["Al", "2d", 0, 0, 0.5], ["Al", "4i", 0, 0.3327, 0], ["Al", "4j", 0, 0.3342, 0.5]]}}, "values": {"formation_energy_eV_per_atom": -0.544, "energy_above_hull_meV_per_atom": 16, "cohesive_energy_eV_per_atom": 4.79, "band_gap_eV": 0.0, "states_at_fermi_level_per_eV_per_atom": 0.25, "unenhanced_sommerfeld_coefficient_mJ_per_K2_per_mol_of_atoms": 0.59, "density_g_per_cm3": 6.35, "volume_Å3_per_atom": 11.69, "magnetic_order": "antiferromagnetic", "kind_of_order_is_decided_in_this_method": true, "net_moment_μB_per_formula_unit": 0.0, "dimensions_of_bonding": 3, "is_polar": false, "nearest_neighbours_Å": {"Co–Al": 2.47, "Ti–Co": 2.48}, "neighbours": {"Ti": "8 Co at 2.48 Å and 6 Al (2 at 2.82 and 4 at 2.89 Å)", "Co1": "6 Al (4 at 2.47 and 2 at 2.49 Å), 2 Ti at 2.48 Å and 6 Co (1 at 2.80, 1 at 2.83 and 4 at 2.88 Å)", "Co2": "7 Al (4 at 2.47 and 3 at 2.48 Å), 1 Ti at 2.48 Å and 6 Co (1 at 2.80, 1 at 2.84 and 4 at 2.88 Å)", "Al1": "8 Co at 2.47 Å, 2 Ti at 2.82 Å and 4 Al at 2.88 Å", "Al2": "8 Co (2 at 2.47, 4 at 2.48 and 2 at 2.49 Å), 4 Al (2 at 2.82 and 2 at 2.86 Å) and 2 Ti at 2.89 Å", "Al3": "8 Co (6 at 2.47 and 2 at 2.48 Å) and 6 Al (2 at 2.82, 2 at 2.88 and 2 at 2.89 Å)"}, "lowest_mixture_of_other_formulas": [{"formula": "CoAl", "space_group": "Pm-3m", "share_of_atoms": 0.667, "formation_energy_eV_per_atom": -0.537, "structure_is_from": "the Materials Project"}, {"formula": "Co2TiAl", "space_group": "Fm-3m", "share_of_atoms": 0.333, "formation_energy_eV_per_atom": -0.604, "structure_is_from": "the Materials Project"}], "energy_above_that_mixture_meV_per_atom": 16}, "notes_on_the_results": {"notes": ["The relaxed crystal is itself among the listed phases, one from Alexandria."]}, "run_times": {"relaxation_and_ground_state": ["The learned potential PET-OMat, first guess at the structure, which DFT may not use (12 atoms): 13 s on 4 vCPUs (Intel Xeon).", "r²SCAN single point, 2 runs (12 atoms): 14 s (320 k-points, light settings) and 15 s (72 k-points, spin-polarised) on 4 vCPUs (AMD EPYC).", "r²SCAN single point, 36 runs (spin-polarised): from 8 s to 30 s (both of those: 12 atoms, 320 k-points, light settings) on 16 vCPUs (AMD EPYC), summing to 9.9 min.", "r²SCAN relaxation, 3 runs (spin-polarised): from 17 s (12 atoms, 270 k-points, 5 steps) to 28 s (24 atoms, 140 k-points, 6 steps) on 16 vCPUs (AMD EPYC), summing to 67 s.", "r²SCAN single point with band energies (12 atoms, 576 k-points, bands at 261 k-points, spin-polarised): 43 s on 16 vCPUs (AMD EPYC).", "Together these used 3.2 vCPU-hours."]}}